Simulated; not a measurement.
{"material": "amorphous Sr₀.₉Hf₀.₁O₁.₁ on monolayer WS₂", "family": "amorphous insulators on monolayer channels", "design": {"channel": "WS2", "host": "Sr", "guest": "Hf", "share": 0.1, "nitrogen": 0}, "what": "one periodic stack of amorphous Sr₀.₉Hf₀.₁O₁.₁ and monolayer WS₂, with two interfaces", "formula": "Hf5Sr47W12H8O61S24", "method": "A stack is periodic, with one perfect trigonal prismatic sheet of 12 formula units between the two faces of a film of the insulator. The film was melted and quenched alone by the learned potential PET-MAD, with every mass set to 25 u, and four hydrogens on each face, which extra anions balance (two H₂O in an oxide). Restraints kept it within 21 Å, the anions apart, and each hydrogen on an anion near its face. That potential, with D3's dispersion, laid the sheet on the film and set the stack's height. Then r²SCAN+rVV10 relaxed its atoms for up to about eight steps at Γ, and r²SCAN at one other k-point lined up the sheet and the film's middle by the potentials at their atoms. The insulator's edges are medians over 6 cells of the glass alone, which PET-MAD quenched and r²SCAN relaxed. They are from PBE0 with 1/ε∞ of exact exchange, in one snapshot of PET-MAD's zero-point and 300 K vibrations. The sheet is cut from the 2H crystal, as r²SCAN+rVV10 relaxes that. Its edges are the free sheet's in HSE06, each moved as spin–orbit coupling moves r²SCAN's. The code is our DFT code, but for the crystal, the spin–orbit shifts and the glass's ε∞, which are VASP's.", "check_against_measurements": {"summary": "This method failed its check, against 20 barriers for holes by photoemission on MoS₂ and WS₂ of one or more layers. A change of insulator was 1.31 eV off (root mean square), where 0.5 was allowed and predicting no change gives 1.28. The values were 1.0 eV off, and the worst, one each of TiO₂ and ZnO, 2.5 eV. Three changes of channel on silica were 0.95 eV off, against 0.57. Six conduction edges by internal photoemission were from 0.4 eV too low to 1.4 eV too high. These figures are from before hydrogen was tethered to the anions in the melt. The channel's gap, which the barrier for electrons subtracts, is unchecked, as are the density, the permittivity and the bonds.", "properties": {}}, "caveats": ["The barriers rest on the dipoles of the film's faces, which the potential and the assumed amount of hydrogen set, and the standard errors leave that out. The potential feels no long-range field, and nothing keeps a film unpolarised. So a stack's barriers are for the film's middle, between faces whose own can differ by 2 eV. An insulator that is grown on a sheet may meet it quite differently, and its screening of the sheet's gap isn't included.", "A stack has a gap if r²SCAN gives it over 0.3 eV at its one k-point. The others are averaged in, and the mean is unsound if they are the majority.", "By our own rule, a cell is partly crystallised if its cations' strongest Bragg peak is over half a perfect crystal's. Glassy ones have 0.15 to 0.4 of it, and some lie between.", "The hybrid's gaps of these glasses can miss those of real films by about 2 eV either way. Silica's is 9.9 eV against a measured 8.9 (Afanas'ev and Stesmans, 2000).", "The quick quench leaves defects in some films, such as molecules of water, or silicon with under four anions."], "this_stack": {"electron_barrier_ev": 2.657, "hole_barrier_ev": -0.398, "r2scan_gap_at_one_k_point_ev": 0.592}, "mean_of_all_stacks": {"electron_barrier_ev": null, "hole_barrier_ev": null, "percent_with_a_gap": 25.0}, "partly_crystallised": false, "strongest_bragg_peak_of_the_cations": 0.241, "closest_pair_across_without_hydrogen": {"atoms": "S–O", "angstrom": 2.72}, "hydrogens_on_no_anion": 0, "oxygens_with_two_or_more_hydrogens": 0, "quench_ps": 14.7, "structure_from_learned_potential": {"lattice_angstrom": [[10.97, 0.0, 0.0], [-5.485, 9.5, 0.0], [0.0, 0.0, 26.616]], "sites_fractional": [["W", 0.1703, 0.6804, 0.0521], ["S", 0.8353, 0.348, 0.9936], ["S", 0.8361, 0.3463, 0.1105], ["W", 0.3355, 0.0136, 0.0523], ["S", 0.0032, 0.6796, 0.9952], ["S", 0.0037, 0.6818, 0.111], ["W", 0.169, 0.1801, 0.0518], ["S", 0.8367, 0.8464, 0.9917], ["S", 0.8357, 0.8491, 0.1096], ["W", 0.3364, 0.5145, 0.0519], ["S", 0.0037, 0.1818, 0.9921], ["S", 0.0001, 0.178, 0.1091], ["W", 0.5026, 0.847, 0.0506], ["S", 0.1704, 0.5144, 0.9929], ["S", 0.1681, 0.5125, 0.11], ["W", 0.5031, 0.3484, 0.0532], ["S", 0.1703, 0.0142, 0.9933], ["S", 0.1688, 0.0138, 0.1108], ["W", 0.6702, 0.6816, 0.0513], ["S", 0.3366, 0.3476, 0.994], ["S", 0.3349, 0.348, 0.111], ["W", 0.8356, 0.0135, 0.0499], ["S", 0.5022, 0.6792, 0.9923], ["S", 0.5045, 0.6826, 0.1097], ["W", 0.6691, 0.1809, 0.0515], ["S", 0.3353, 0.8473, 0.9928], ["S", 0.3372, 0.8473, 0.1102], ["W", 0.8359, 0.5139, 0.0529], ["S", 0.5018, 0.1814, 0.9945], ["S", 0.5031, 0.1806, 0.1112], ["W", 0.0028, 0.8482, 0.0519], ["S", 0.6708, 0.5138, 0.9941], ["S", 0.6702, 0.5166, 0.1112], ["W", 0.0025, 0.3468, 0.0512], ["S", 0.6683, 0.0148, 0.9916], ["S", 0.6693, 0.0142, 0.108], ["Sr", 0.6458, 0.5734, 0.6538], ["O", 0.1842, 0.857, 0.8657], ["Sr", 0.4816, 0.2968, 0.2843], ["O", 0.4909, 0.8477, 0.2934], ["Sr", 0.9479, 0.0724, 0.258], ["Sr", 0.5124, 0.5275, 0.847], ["O", 0.7624, 0.5615, 0.4598], ["Sr", 0.043, 0.2931, 0.8689], ["Sr", 0.5131, 0.9976, 0.2223], ["O", 0.6178, 0.1865, 0.2768], ["Sr", 0.4256, 0.6201, 0.7473], ["O", 0.2676, 0.4511, 0.8212], ["Sr", 0.2251, 0.4162, 0.2523], ["Sr", 0.912, 0.9825, 0.3937], ["O", 0.862, 0.7812, 0.729], ["Sr", 0.622, 0.4397, 0.5425], ["O", 0.5385, 0.3268, 0.6335], ["O", 0.7134, 0.969, 0.2126], ["Hf", 0.886, 0.703, 0.2758], ["O", 0.126, 0.9883, 0.4374], ["Sr", 0.3134, 0.9266, 0.4534], ["O", 0.8738, 0.5331, 0.7055], ["O", 0.0721, 0.2294, 0.4174], ["O", 0.1484, 0.5374, 0.57], ["O", 0.9452, 0.0473, 0.7652], ["Sr", 0.6269, 0.0701, 0.5133], ["O", 0.2889, 0.7401, 0.7643], ["O", 0.5092, 0.7694, 0.8615], ["Sr", 0.2502, 0.7937, 0.5719], ["Sr", 0.2909, 0.2327, 0.4641], ["Sr", 0.9748, 0.7806, 0.646], ["O", 0.2831, 0.1414, 0.7864], ["Sr", 0.9353, 0.5094, 0.5157], ["O", 0.582, 0.5248, 0.7455], ["Sr", 0.0717, 0.9188, 0.7917], ["Sr", 0.4985, 0.9679, 0.8027], ["O", 0.8009, 0.159, 0.8355], ["O", 0.7038, 0.386, 0.7948], ["Sr", 0.4206, 0.8659, 0.6849], ["Hf", 0.7865, 0.5867, 0.7689], ["Sr", 0.2164, 0.0072, 0.3437], ["O", 0.4475, 0.8182, 0.4926], ["O", 0.8085, 0.8697, 0.6412], ["Hf", 0.0913, 0.6202, 0.7331], ["Sr", 0.0124, 0.6542, 0.4027], ["Sr", 0.607, 0.8165, 0.5887], ["O", 0.7686, 0.1806, 0.4315], ["O", 0.1589, 0.7249, 0.6683], ["O", 0.7014, 0.5374, 0.2866], ["O", 0.1922, 0.2366, 0.6579], ["O", 0.0716, 0.4348, 0.7237], ["Hf", 0.9624, 0.3235, 0.3841], ["O", 0.557, 0.1006, 0.7242], ["Sr", 0.6497, 0.3166, 0.4209], ["Sr", 0.778, 0.9277, 0.8383], ["O", 0.343, 0.6566, 0.214], ["Sr", 0.6124, 0.7295, 0.475], ["O", 0.0376, 0.4525, 0.4465], ["O", 0.414, 0.5164, 0.4294], ["O", 0.4954, 0.9642, 0.6008], ["O", 0.4617, 0.667, 0.6604], ["O", 0.8825, 0.1513, 0.3335], ["Sr", 0.3074, 0.1637, 0.5957], ["Sr", 0.9661, 0.2142, 0.4979], ["Sr", 0.4844, 0.2677, 0.7351], ["O", 0.4382, 0.5289, 0.3072], ["Sr", 0.6365, 0.5828, 0.3715], ["O", 0.5071, 0.0728, 0.8835], ["Sr", 0.8151, 0.2567, 0.7532], ["O", 0.5151, 0.3482, 0.8943], ["O", 0.8504, 0.4196, 0.3637], ["O", 0.8541, 0.8276, 0.2346], ["Sr", 0.7251, 0.3045, 0.8771], ["Sr", 0.6369, 0.042, 0.3459], ["O", 0.5222, 0.582, 0.557], ["Sr", 0.1553, 0.2602, 0.7441], ["Sr", 0.9827, 0.8543, 0.5115], ["O", 0.1857, 0.2575, 0.5407], ["O", 0.9993, 0.6583, 0.792], ["Hf", 0.8001, 0.934, 0.7137], ["Sr", 0.3009, 0.107, 0.8766], ["O", 0.4299, 0.2397, 0.3736], ["O", 0.2837, 0.9653, 0.2559], ["Sr", 0.9708, 0.1126, 0.6091], ["O", 0.6621, 0.8101, 0.3879], ["O", 0.8263, 0.1154, 0.6798], ["O", 0.9992, 0.6257, 0.2508], ["Sr", 0.2999, 0.4609, 0.6073], ["Sr", 0.9636, 0.4569, 0.6301], ["Sr", 0.2707, 0.3454, 0.3616], ["Sr", 0.5849, 0.7219, 0.2481], ["O", 0.0274, 0.0433, 0.8754], ["Sr", 0.407, 0.6937, 0.3674], ["Sr", 0.2299, 0.7273, 0.282], ["O", 0.9884, 0.2959, 0.2199], ["O", 0.8477, 0.5846, 0.5889], ["O", 0.2027, 0.1934, 0.2851], ["Sr", 0.2271, 0.6572, 0.8537], ["O", 0.1298, 0.9315, 0.5832], ["O", 0.1232, 0.4544, 0.3337], ["O", 0.6273, 0.8642, 0.7549], ["O", 0.1188, 0.7358, 0.4917], ["O", 0.9921, 0.4776, 0.8845], ["O", 0.7731, 0.6849, 0.834], ["O", 0.83, 0.2602, 0.5672], ["Sr", 0.6518, 0.1806, 0.637], ["O", 0.4894, 0.1963, 0.498], ["O", 0.2606, 0.8146, 0.3726], ["Sr", 0.8548, 0.3764, 0.2741], ["Sr", 0.9553, 0.677, 0.884], ["O", 0.9545, 0.804, 0.3414], ["Sr", 0.2638, 0.5614, 0.4875], ["O", 0.8118, 0.9531, 0.5177], ["H", 0.7565, 0.9428, 0.1866], ["H", 0.9563, 0.2843, 0.1859], ["H", 0.2244, 0.991, 0.2375], ["H", 0.3039, 0.6428, 0.1809], ["H", 0.5136, 0.359, 0.93], ["H", 0.5117, 0.7832, 0.8974], ["H", 0.4805, 0.0014, 0.9087], ["H", 0.0162, 0.0063, 0.9089]]}, "structure_after_r2scan": {"lattice_angstrom": [[10.97, 0.0, 0.0], [-5.485, 9.5, 0.0], [0.0, 0.0, 26.616]], "sites_fractional": [["W", 0.1791, 0.7076, 0.0534], ["S", 0.8454, 0.3762, 0.9936], ["S", 0.8459, 0.3745, 0.1121], ["W", 0.3449, 0.0405, 0.0535], ["S", 0.0132, 0.7087, 0.9952], ["S", 0.0122, 0.7092, 0.1126], ["W", 0.1788, 0.2083, 0.0527], ["S", 0.8454, 0.8741, 0.9929], ["S", 0.8454, 0.8767, 0.1114], ["W", 0.3453, 0.5424, 0.0531], ["S", 0.013, 0.2094, 0.9927], ["S", 0.0108, 0.2065, 0.1104], ["W", 0.5126, 0.876, 0.0524], ["S", 0.179, 0.5422, 0.9934], ["S", 0.1767, 0.5392, 0.1118], ["W", 0.5121, 0.3751, 0.0537], ["S", 0.1796, 0.0414, 0.9942], ["S", 0.1779, 0.0417, 0.1123], ["W", 0.6801, 0.7092, 0.0526], ["S", 0.3458, 0.376, 0.9943], ["S", 0.3443, 0.3751, 0.1123], ["W", 0.8448, 0.0413, 0.0515], ["S", 0.5123, 0.7084, 0.9938], ["S", 0.5145, 0.7101, 0.1115], ["W", 0.6792, 0.2087, 0.0526], ["S", 0.3441, 0.8741, 0.9941], ["S", 0.3461, 0.8745, 0.1123], ["W", 0.8454, 0.5415, 0.0537], ["S", 0.511, 0.2066, 0.9953], ["S", 0.5126, 0.2078, 0.1126], ["W", 0.0116, 0.8754, 0.053], ["S", 0.6794, 0.5414, 0.9943], ["S", 0.6792, 0.5429, 0.1125], ["W", 0.0116, 0.375, 0.0521], ["S", 0.6781, 0.0421, 0.9925], ["S", 0.68, 0.0429, 0.1105], ["Sr", 0.6328, 0.5522, 0.6532], ["O", 0.1765, 0.8347, 0.8734], ["Sr", 0.4848, 0.3068, 0.2782], ["O", 0.5145, 0.8747, 0.2988], ["Sr", 0.9582, 0.089, 0.2597], ["Sr", 0.505, 0.5011, 0.8429], ["O", 0.7527, 0.5519, 0.4617], ["Sr", 0.0251, 0.2578, 0.8587], ["Sr", 0.528, 0.9998, 0.2212], ["O", 0.6336, 0.2112, 0.2636], ["Sr", 0.4159, 0.5972, 0.7456], ["O", 0.2585, 0.4266, 0.8207], ["Sr", 0.2259, 0.4319, 0.2538], ["Sr", 0.9054, 0.9899, 0.3934], ["O", 0.8592, 0.7655, 0.7332], ["Sr", 0.6244, 0.3993, 0.5503], ["O", 0.5385, 0.3001, 0.6365], ["O", 0.7276, 0.9717, 0.2035], ["Hf", 0.9001, 0.7248, 0.2699], ["O", 0.1303, 0.0018, 0.4334], ["Sr", 0.3149, 0.9358, 0.4531], ["O", 0.8695, 0.5143, 0.7076], ["O", 0.0716, 0.246, 0.4195], ["O", 0.1371, 0.523, 0.5635], ["O", 0.9403, 0.0326, 0.7668], ["Sr", 0.628, 0.0422, 0.5076], ["O", 0.2823, 0.72, 0.7642], ["O", 0.4971, 0.7404, 0.8598], ["Sr", 0.2338, 0.7815, 0.5742], ["Sr", 0.289, 0.2436, 0.4657], ["Sr", 0.9666, 0.76, 0.6499], ["O", 0.2759, 0.1198, 0.7863], ["Sr", 0.9302, 0.5262, 0.5142], ["O", 0.5768, 0.5051, 0.7469], ["Sr", 0.0629, 0.897, 0.7935], ["Sr", 0.5008, 0.9507, 0.8023], ["O", 0.7711, 0.1229, 0.8323], ["O", 0.6957, 0.3648, 0.7963], ["Sr", 0.4124, 0.8422, 0.6842], ["Hf", 0.7809, 0.5657, 0.7694], ["Sr", 0.2222, 0.0207, 0.3434], ["O", 0.4508, 0.8086, 0.4765], ["O", 0.796, 0.8403, 0.644], ["Hf", 0.0841, 0.5981, 0.7333], ["Sr", 0.008, 0.6622, 0.4], ["Sr", 0.6044, 0.7943, 0.5893], ["O", 0.7663, 0.1745, 0.4299], ["O", 0.1513, 0.6989, 0.6673], ["O", 0.713, 0.5617, 0.2802], ["O", 0.1998, 0.2306, 0.6567], ["O", 0.0657, 0.4136, 0.7275], ["Hf", 0.9555, 0.3252, 0.3839], ["O", 0.5519, 0.0786, 0.7231], ["Sr", 0.6463, 0.3132, 0.4275], ["Sr", 0.7654, 0.8952, 0.8365], ["O", 0.3626, 0.6779, 0.2158], ["Sr", 0.615, 0.6815, 0.4778], ["O", 0.021, 0.4634, 0.4433], ["O", 0.4077, 0.5078, 0.4316], ["O", 0.4835, 0.9327, 0.5978], ["O", 0.4495, 0.6438, 0.6594], ["O", 0.8761, 0.1522, 0.333], ["Sr", 0.3091, 0.1528, 0.5953], ["Sr", 0.9646, 0.233, 0.5016], ["Sr", 0.4786, 0.2459, 0.7327], ["O", 0.4393, 0.5425, 0.3094], ["Sr", 0.6346, 0.5603, 0.3674], ["O", 0.4866, 0.0427, 0.8866], ["Sr", 0.8047, 0.237, 0.7506], ["O", 0.5068, 0.3301, 0.8957], ["O", 0.829, 0.4088, 0.3617], ["O", 0.866, 0.8471, 0.2267], ["Sr", 0.7068, 0.2699, 0.8768], ["Sr", 0.6377, 0.0952, 0.3404], ["O", 0.5237, 0.5503, 0.5618], ["Sr", 0.152, 0.2413, 0.7419], ["Sr", 0.9975, 0.885, 0.5099], ["O", 0.1656, 0.2279, 0.542], ["O", 0.9963, 0.6365, 0.7943], ["Hf", 0.7959, 0.9166, 0.7141], ["Sr", 0.292, 0.0933, 0.8749], ["O", 0.4489, 0.2533, 0.3682], ["O", 0.307, 0.9826, 0.2571], ["Sr", 0.9756, 0.0784, 0.6086], ["O", 0.6826, 0.783, 0.3945], ["O", 0.8235, 0.0945, 0.6775], ["O", 0.0189, 0.6487, 0.2502], ["Sr", 0.2895, 0.446, 0.6033], ["Sr", 0.9525, 0.4409, 0.627], ["Sr", 0.271, 0.3573, 0.3618], ["Sr", 0.5936, 0.7332, 0.2555], ["O", 0.0172, 0.0239, 0.8762], ["Sr", 0.4502, 0.7341, 0.3784], ["Sr", 0.2471, 0.7412, 0.288], ["O", 0.9958, 0.3071, 0.2167], ["O", 0.8444, 0.5712, 0.5935], ["O", 0.2109, 0.211, 0.283], ["Sr", 0.2186, 0.6269, 0.8511], ["O", 0.1152, 0.9256, 0.5888], ["O", 0.1082, 0.4517, 0.3305], ["O", 0.6206, 0.8416, 0.7536], ["O", 0.1189, 0.7498, 0.4922], ["O", 0.9794, 0.4402, 0.8871], ["O", 0.7681, 0.6622, 0.8358], ["O", 0.8003, 0.2706, 0.5602], ["Sr", 0.6452, 0.1495, 0.6341], ["O", 0.4693, 0.1786, 0.4988], ["O", 0.2598, 0.8212, 0.3732], ["Sr", 0.8713, 0.4001, 0.2723], ["Sr", 0.9452, 0.6426, 0.8837], ["O", 0.9677, 0.8267, 0.3341], ["Sr", 0.252, 0.5717, 0.4795], ["O", 0.8097, 0.9606, 0.5263], ["H", 0.7826, 0.9234, 0.2], ["H", 0.9245, 0.2602, 0.1915], ["H", 0.2424, 0.9991, 0.2377], ["H", 0.3157, 0.6647, 0.1841], ["H", 0.5067, 0.3536, 0.9304], ["H", 0.504, 0.7641, 0.895], ["H", 0.4127, 0.9531, 0.8992], ["H", 0.0054, 0.9803, 0.9087]]}, "definitions": "The barrier for holes is the channel's valence edge less the insulator's, and that for electrons is the insulator's conduction edge less the channel's. By our own rule, the glass's valence edge passes over one filled level for every 20 anions, which in oxides usually puts it 0.2 to 0.7 eV under the highest, and with nitrogen can put it further. Its conduction edge passes over up to as many empty levels that are spread over fewer than ten atoms.", "notes_on_the_results": {"why_null": "Most of this design's stacks have no gap, so charge can cross their interfaces and pin the line-up. The mean barriers are left null, as are those of each stack with no gap."}, "run_times": ["r²SCAN and HSE06 on the channel in our DFT code, 2 runs (3 to 12 atoms): 22 to 28 s each on 16 vCPUs (AMD EPYC, Intel Xeon).", "melt, quench and vibrations of the glass with PET-MAD, 6 runs (101 atoms): 1,676 to 2,300 s each on 4 vCPUs (AMD EPYC).", "r²SCAN relaxation of the glass in our DFT code, 6 runs (101 atoms): 177 to 841 s each on 16 vCPUs (AMD EPYC, Intel Xeon).", "levels of the glass in our DFT code, once with HSE06 and twice with dielectric-dependent PBE0, 6 runs (101 atoms): 343 to 784 s each on 16 vCPUs (AMD EPYC).", "melt and quench of the film with PET-MAD, 16 runs (121 atoms): 1,746 to 2,391 s each on 4 vCPUs (AMD EPYC).", "relaxation of the sheet on the film with PET-MAD and D3, 16 runs (157 atoms): 181 to 822 s each on 4 vCPUs (AMD EPYC, Intel Xeon).", "r²SCAN+rVV10 relaxation of the stack in our DFT code, 16 runs (157 atoms): 100 to 412 s each on 16 vCPUs (AMD EPYC, Intel Xeon)."]}